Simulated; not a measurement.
{"material": "amorphous B₅₉N₄₁ at 2.877 g/cm³", "family": "covalent amorphous films", "design": {"base": "B", "second": "N", "second_percent": 41, "third": null, "third_percent": 0, "fourth": null, "fourth_percent": 0, "packing": 85}, "nominal_atomic_percent": {"B": 59.0, "N": 41.0}, "method": "One cell of this glass, which learned potentials quenched from the melt and DFT then relaxed. One cell's values scatter about the glass's. Springs hindered gas molecules from forming while it was hot, and where there is Si they also hinder any O from bonding to C or H. The density is an input. So fast a quench leaves far more dangling bonds than a real film has, and the composition may really crystallise or unmix. VASP then calculated the cells in r²SCAN+rVV10 at one k-point, without spin. A cell counts as relaxed if no force is over 0.15 eV/Å. A learned potential proposes how the ions follow a strain or a field, and directions in which it slides are pinned. That can leave one cell's modulus a fifth too high. The moduli are Voigt's averages, an upper bound. Neighbours are counted within 0.4 Å of the sum of their covalent radii but not across four-membered rings, and their means are over the atoms other than hydrogen. The mean bond length averages each kind of bond's median, and leaves out bonds to hydrogen. The formation energy is from the elements' crystals and molecules, whose runs had their own cutoff and k-meshes, with no correction. The electrons' responses are plain r²SCAN's. The spectrum is of independent electrons on a finer mesh, with the empty bands raised by HSE06's shift. The index is at 633 nm, from ε∞ in a finite field, with that spectrum's dispersion. A defect's absorption can pull a cell's index below √ε∞.", "check_against_measurements": {"summary": "Against measurements on deposited films, at their measured densities, this method's mean error, and its root-mean-square error in a change, were: Young's modulus 15% high and 31% (9 cases, and 4 with no value); index 31% high and 76% (10 cases, and 7 with no value); dielectric constant κ 4% low and 23% (13 cases, and 1 with no value). Over amorphous materials of all sorts, they were 1% high and 2% for 50 bond lengths, and 1% high and 13% for 53 coordination numbers. The index did no better than predicting no change. No formation energy or thermal conductivity was compared.", "properties": {"Young's modulus": {"bar": "missed, with an error in a change of 31%, against a bar of 22% and 143% for predicting no change", "least_change_taken_as_resolved": "37%"}, "dielectric constant κ": {"bar": "missed, with an error in a change of 23%, against a bar of 15% and 40% for predicting no change", "least_change_taken_as_resolved": "27%"}, "mean bond length": {"bar": "missed, with an error in a change of 2.7% among films, against a bar of 2% and 22% for predicting no change", "least_change_taken_as_resolved": "4%"}, "mean coordination number": {"bar": "missed, with an error in a change of 13% (15% among films), against a bar of 10% and 69% for predicting no change", "least_change_taken_as_resolved": "17%"}}, "failed": {"refractive index": "an error in a change of 76%, against a bar of 3.5% and 18% for predicting no change"}}, "atoms_in_the_cell": {"B": 59, "N": 41}, "density_g_per_cm3": 2.877, "youngs_modulus_gpa": 432.229, "mean_coordination": 3.78, "mean_bond_length_angstrom": 1.568, "formation_energy_ev_per_atom": -0.651, "pressure_gpa": 10.698, "bulk_modulus_gpa": 260.708, "shear_modulus_gpa": 176.61, "failures": [], "structure_from_the_learned_potential": {"cubic_cell_side_angstrom": 8.877, "positions_angstrom": {"B": [[8.239, 6.611, 4.322], [1.817, 2.173, 2.451], [8.224, 3.569, 0.782], [7.922, 2.419, 7.503], [3.556, 3.752, 6.486], [6.788, 3.869, 5.651], [8.603, 0.88, 6.401], [1.253, 4.462, 3.736], [1.305, 0.159, 8.061], [1.641, 8.247, 5.57], [4.222, 1.18, 2.623], [3.93, 5.621, 0.481], [1.821, 4.201, 0.692], [8.552, 4.812, 3.911], [6.076, 4.88, 1.448], [2.672, 1.149, 7.987], [7.28, 5.563, 3.187], [2.658, 8.108, 8.595], [7.027, 6.323, 1.597], [5.255, 0.508, 6.438], [3.542, 5.235, 4.182], [2.066, 6.433, 8.355], [6.059, 2.371, 1.16], [5.404, 0.271, 4.731], [5.072, 1.86, 5.509], [3.764, 6.868, 8.127], [3.903, 3.629, 2.102], [5.224, 3.141, 3.666], [7.652, 8.01, 3.316], [4.735, 5.366, 6.378], [2.239, 6.301, 2.085], [5.492, 3.265, 7.822], [7.558, 4.691, 7.773], [2.967, 2.787, 4.418], [6.627, 6.751, 8.836], [7.862, 1.667, 2.611], [1.153, 2.515, 7.945], [6.945, 6.151, 6.357], [5.916, 5.781, 4.136], [0.488, 7.559, 3.306], [0.504, 3.141, 5.461], [2.872, 0.286, 4.09], [6.584, 8.677, 1.195], [4.225, 7.464, 3.175], [2.788, 6.163, 6.53], [7.016, 0.185, 4.347], [3.279, 8.353, 1.164], [8.204, 1.026, 0.198], [7.433, 2.264, 4.264], [1.088, 6.138, 4.422], [8.642, 5.773, 1.769], [3.95, 1.523, 0.126], [0.311, 4.88, 8.244], [0.335, 7.091, 6.697], [3.402, 1.105, 6.508], [0.262, 0.668, 3.789], [6.329, 0.185, 7.616], [0.708, 7.526, 0.492], [4.259, 8.19, 6.045]], "N": [[6.858, 3.669, 1.16], [4.226, 6.849, 6.693], [8.115, 1.02, 4.966], [0.556, 6.436, 8.111], [2.993, 8.856, 5.575], [4.446, 8.85, 3.597], [4.617, 6.318, 3.925], [0.326, 8.867, 0.302], [0.296, 4.608, 1.019], [3.239, 7.384, 2.189], [0.344, 2.308, 6.645], [6.268, 8.143, 8.758], [2.472, 5.564, 0.738], [1.371, 8.599, 4.066], [3.984, 0.682, 1.303], [4.637, 4.76, 1.378], [6.047, 5.255, 5.55], [1.578, 6.704, 5.771], [6.896, 3.468, 7.192], [1.62, 3.399, 4.641], [5.093, 2.448, 2.392], [4.56, 4.233, 7.4], [8.722, 2.425, 8.875], [0.462, 1.669, 2.703], [1.588, 3.911, 8.076], [7.101, 1.196, 1.346], [0.684, 8.639, 6.685], [6.067, 2.799, 4.822], [6.831, 7.704, 2.151], [2.876, 1.633, 3.413], [3.375, 4.997, 5.714], [8.136, 3.715, 4.906], [5.188, 2.256, 8.791], [2.467, 3.218, 1.665], [2.211, 5.538, 3.459], [3.636, 2.447, 5.737], [0.795, 6.877, 1.941], [6.775, 5.892, 7.759], [7.547, 0.962, 7.599], [8.013, 6.814, 5.818], [3.953, 3.856, 3.682]]}}, "structure_relaxed_by_dft": {"cubic_cell_side_angstrom": 8.877, "positions_angstrom": {"B": [[8.137, 6.474, 4.314], [1.845, 2.177, 2.424], [8.276, 3.589, 0.79], [7.938, 2.459, 7.512], [3.102, 4.11, 7.163], [6.729, 3.876, 5.701], [8.611, 0.871, 6.44], [1.223, 4.386, 3.707], [1.333, 0.206, 7.996], [1.578, 8.165, 5.538], [4.323, 1.139, 2.611], [3.965, 5.652, 0.534], [1.914, 4.186, 0.657], [8.512, 4.747, 3.876], [6.108, 4.897, 1.605], [2.809, 0.947, 7.884], [7.115, 5.443, 3.147], [2.562, 8.049, 8.652], [7.103, 6.326, 1.543], [5.423, 0.272, 6.173], [3.477, 5.197, 4.246], [1.988, 6.403, 8.358], [6.052, 2.409, 1.136], [5.736, 0.106, 4.515], [5.101, 1.827, 5.553], [3.733, 6.878, 8.175], [3.912, 3.643, 2.149], [5.282, 3.246, 3.657], [7.614, 7.952, 3.26], [4.652, 5.299, 6.397], [2.243, 6.31, 2.14], [5.41, 3.296, 7.852], [7.323, 4.7, 7.921], [3.012, 2.737, 4.463], [6.499, 6.759, 8.834], [7.904, 1.427, 2.543], [1.248, 2.435, 7.921], [6.816, 6.166, 6.351], [5.824, 5.737, 4.159], [0.432, 7.415, 3.376], [0.525, 3.134, 5.485], [2.547, 0.235, 3.992], [6.593, 8.696, 1.127], [4.255, 7.515, 3.237], [2.698, 6.154, 6.542], [7.297, 0.556, 3.963], [3.238, 8.37, 1.224], [8.203, 1.084, 0.161], [7.429, 2.33, 4.489], [1.027, 6.076, 4.375], [8.732, 5.918, 1.491], [3.99, 1.437, 0.075], [8.829, 5.149, 8.395], [0.27, 7.019, 6.635], [3.442, 0.904, 6.34], [0.24, 0.861, 3.891], [6.367, 0.15, 7.52], [1.144, 7.969, 0.799], [4.211, 8.09, 5.987]], "N": [[6.883, 3.711, 1.098], [4.128, 6.836, 6.729], [8.173, 1.143, 5.031], [0.557, 6.288, 7.916], [2.973, 8.661, 5.339], [4.845, 8.827, 3.433], [4.53, 6.325, 4.0], [0.38, 0.106, 0.302], [0.382, 4.641, 0.904], [3.166, 7.478, 2.336], [0.365, 2.329, 6.673], [6.238, 8.176, 8.719], [2.49, 5.575, 0.748], [1.136, 8.602, 4.07], [3.977, 0.674, 1.289], [4.65, 4.814, 1.467], [5.967, 5.213, 5.567], [1.496, 6.665, 5.717], [6.849, 3.476, 7.208], [1.625, 3.325, 4.655], [5.114, 2.475, 2.4], [4.517, 4.307, 7.512], [8.781, 2.489, 8.863], [0.424, 1.766, 2.721], [2.039, 3.661, 8.034], [7.111, 1.206, 1.289], [0.681, 8.617, 6.678], [6.037, 2.774, 4.862], [6.937, 7.723, 2.076], [2.853, 1.512, 3.353], [3.258, 4.936, 5.831], [8.111, 3.689, 4.931], [5.173, 2.251, 8.784], [2.475, 3.232, 1.693], [2.171, 5.491, 3.467], [3.759, 2.144, 5.6], [0.843, 6.958, 1.943], [6.597, 5.924, 7.741], [7.559, 0.985, 7.597], [7.915, 6.772, 5.784], [3.931, 3.822, 3.746]]}}, "run_times": ["melt and quenches on learned NEPs in LAMMPS, and an anneal on PET-MAD-S 1.6, 6 runs (100 atoms): 5,444 to 7,251 s each on 4 vCPUs (AMD EPYC).", "r²SCAN+rVV10 relaxation in VASP, 5 runs (100 atoms): 469 to 583 s each on 16 vCPUs (AMD EPYC).", "r²SCAN response to a field in VASP, 3 runs (100 atoms): 608 to 1,284 s each on 16 vCPUs (AMD EPYC).", "r²SCAN+rVV10 force constants in VASP, 2 runs (100 atoms): 398 to 745 s each on 16 vCPUs (AMD EPYC, Intel Xeon).", "r²SCAN+rVV10 elastic constants in VASP, 4 runs (100 atoms): 692 to 1,624 s each on 16 vCPUs (AMD EPYC).", "HSE06 levels in VASP, 3 runs (100 atoms): 52 to 67 s each on 16 vCPUs (AMD EPYC).", "r²SCAN optical spectrum in VASP, 3 runs (100 atoms): 177 to 328 s each on 16 vCPUs (AMD EPYC).", "r²SCAN+rVV10 force constants in VASP, with no result: 412 s on 16 vCPUs (AMD EPYC).", "r²SCAN+rVV10 elastic constants in VASP, with no result: 381 s on 16 vCPUs (AMD EPYC)."]}